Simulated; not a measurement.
{"material": "amorphous SiO₂/largely crystalline HfO₂ with an oxide layer of 75% Ga and 25% Te", "family": "dipole layers between amorphous silica and largely crystalline hafnia", "design": {"dopant": "Te", "codopant": "Ga", "share": 75}, "added_cations_1e14_per_cm2": {"Ga": 5.44, "Te": 1.81}, "method": "Learned potentials made this structure. NEP89 quenched the two films, and PET-MAD relaxed them, and then, with every mass set to 25 u, melted the middle of the stack at 5000 K, held it at 3200 K for 4.5 ps, cooled it to 1400 K in 9 ps and then to 100 K, and relaxed it. r²SCAN at 500 eV (PAW, Γ point, dipole correction) then relaxed it for up to 12 steps, towards 0.12 eV/Å. Atoms tagged 0 stayed where the potentials put them, and those tagged 2 moved as one body. The undoped stacks' and crystalline oxides' values were calculated beforehand in the DFT code, with the same PAW files. A threshold shift is the vacuum step of a blank, which is the same stack with a layer of HfO₂, less this stack's.", "check_against_measurements": "This method missed its check: for six elements, differences between mean shifts were 0.32 V off, where 0.25 was allowed and predicting no change gives 0.44. That supports a large change's direction, and not its size. The other quantities are unchecked. No measured shift was compared for Ga. No measured shift was compared for Te.", "limits": "There is no silicon channel, gate metal or fixed charge, and the layer was put at the interface by hand. The potentials have no explicit long-range electrostatics. PET-MAD's energies favour large dipoles more than r²SCAN's do, so it probably exaggerates differences between layers. The slab's free faces can set its gap. The melt's height is fixed by an assumed volume for each oxide, which the added thickness mostly repeats.", "note": "This is one small glass. Its step scatters from glass to glass by 0.6 to 1.2 V, depending on the layer, so only the mean of many is a prediction. A state's shares are as the DFT code divides it among the atoms, and another division would give other shares.", "zero_of_the_shifts": "The blank only adds HfO₂ to HfO₂, which should shift nothing, yet its vacuum step lies 0.26 ± 0.05 V from that of the stack with no layer, for an unknown cause. So the zero of these shifts is unsure by about that much, and those from the blank were mostly more negative than the measured ones. This layer's mean shift is negative from the blank and positive from the stack with no layer, so the calculation doesn't show which way it moves a threshold.", "threshold_shift_of_all_cells_V": {"mean": -0.071, "standard_error": 0.067, "cells": 128, "mean_from_the_stack_with_no_layer": 0.193}, "r2SCAN": {"vacuum_step_hafnia_less_silica_eV": -2.02, "slab_gap_eV": 3.994, "highest_filled_state_shares": {"Si": 0.0, "O": 0.95, "Hf": 0.04, "Ga": 0.0, "Te": 0.0}, "lowest_empty_state_shares": {"Si": 0.02, "O": 0.45, "Hf": 0.03, "Ga": 0.03, "Te": 0.47}, "threshold_shift_V": 0.154, "largest_force_left_eV_per_angstrom": 0.101, "dopants": {"Ga": {"effective_coordination_number": 4.15, "oxygen_bond_angstrom": 1.857, "share_of_its_oxygens_on_Si": 0.53, "share_of_its_oxygens_on_Hf": 0.37}, "Te": {"effective_coordination_number": 2.94, "oxygen_bond_angstrom": 1.867, "share_of_its_oxygens_on_Si": 0.33, "share_of_its_oxygens_on_Hf": 0.17}}, "Si_O_Si_bridges": 39, "oxygens_on_one_Si": 18, "O_O_bonds": 0}, "structure_from_the_learned_potentials": {"cell_angstrom": [10.5, 10.5, 29.0], "elements": "Si O O O O Si O Si O O O O O O O O Si O O O O Si Si O Si Si Si Si O O O O O O O O O Si O O O Si Si O O O Si O Si Si Si Si O O Si O O O O O O O Si Si O O Si Si O Si O O O O O O O Hf O O O O O O Hf Hf Hf Hf Hf Hf Hf O O Hf Hf Hf Hf Hf Hf Hf Hf Hf Hf O O O O O Hf O O O Hf O O Hf O O O O O O O O O O O O O Hf O O Hf O O O O O Hf O O O O O O O O Ga O Te Ga Ga O Ga Ga Te O O O O Ga O O O O", "tags": "000001100110010111111111100010001000000110111110011101001001010011111110221112121112121112222121111112212212211121221112221222122211222211122112111111111111111111111", "positions_angstrom": [[9.438, 1.567, 7.333], [3.667, 6.087, 7.492], [10.252, 8.343, 5.712], [7.912, 2.169, 7.485], [0.241, 3.894, 8.614], [9.891, 7.8, 12.529], [1.468, 10.012, 15.103], [0.986, 3.529, 7.24], [6.335, 0.138, 7.247], [8.428, 3.216, 15.296], [5.013, 7.754, 11.783], [3.45, 8.221, 9.015], [4.907, 9.695, 5.355], [5.763, 1.623, 11.665], [9.073, 8.654, 8.211], [4.131, 0.254, 13.254], [1.56, 5.838, 12.008], [6.008, 10.068, 10.037], [0.484, 5.309, 10.911], [4.584, 5.198, 14.203], [6.258, 7.619, 14.237], [4.526, 6.401, 11.058], [0.717, 2.433, 16.868], [0.851, 7.121, 12.741], [10.034, 4.831, 9.698], [6.342, 1.71, 7.602], [2.511, 9.424, 8.425], [1.383, 8.343, 5.916], [1.725, 9.836, 12.164], [2.467, 2.821, 7.363], [5.47, 8.047, 7.296], [5.261, 2.635, 6.786], [7.387, 3.98, 18.302], [9.355, 0.16, 6.552], [1.267, 4.969, 6.566], [10.402, 2.577, 6.477], [9.43, 6.233, 8.952], [3.481, 10.419, 5.767], [10.253, 1.352, 8.726], [1.841, 10.286, 9.588], [5.099, 6.381, 9.54], [2.72, 5.62, 6.246], [5.923, 0.18, 16.88], [9.209, 3.502, 10.382], [5.99, 1.989, 9.147], [5.222, 5.054, 11.65], [4.259, 1.552, 12.27], [7.583, 8.795, 5.967], [6.082, 9.27, 6.432], [6.518, 1.044, 10.338], [5.21, 4.267, 13.029], [8.914, 7.686, 9.524], [2.229, 6.995, 5.482], [0.326, 1.378, 11.142], [9.071, 9.065, 6.623], [2.196, 9.582, 5.197], [3.879, 8.456, 14.356], [1.453, 8.596, 7.522], [3.56, 4.339, 5.579], [7.421, 7.585, 10.051], [3.37, 10.364, 7.407], [9.728, 8.1, 10.924], [4.518, 7.212, 8.304], [3.714, 2.834, 6.266], [8.452, 10.483, 15.175], [1.044, 3.531, 15.727], [1.714, 0.477, 11.046], [3.595, 2.128, 17.096], [7.045, 1.369, 17.293], [9.605, 1.868, 10.168], [8.171, 1.105, 10.425], [3.457, 1.497, 5.336], [0.345, 9.832, 21.777], [3.849, 2.058, 21.985], [6.312, 9.372, 17.753], [8.634, 1.669, 12.949], [9.669, 9.538, 17.845], [7.348, 0.586, 23.366], [5.754, 3.305, 20.246], [7.343, 9.831, 21.778], [5.654, 6.712, 16.543], [5.941, 0.66, 19.695], [2.119, 3.76, 20.144], [5.595, 6.992, 23.796], [7.52, 5.25, 19.767], [3.847, 0.584, 23.364], [10.243, 9.501, 15.807], [7.387, 9.574, 19.579], [2.169, 7.177, 17.638], [2.096, 8.423, 22.261], [9.096, 3.176, 22.281], [9.094, 4.55, 23.75], [2.097, 1.736, 23.801], [9.708, 7.439, 18.337], [5.596, 8.422, 22.261], [0.199, 10.086, 19.601], [2.66, 4.359, 14.928], [7.306, 2.249, 19.338], [5.385, 7.313, 18.411], [4.045, 4.438, 19.657], [4.074, 10.16, 19.505], [7.345, 5.842, 23.376], [3.845, 5.843, 23.375], [5.522, 8.66, 20.146], [9.095, 6.991, 23.796], [5.594, 9.797, 23.728], [6.87, 9.65, 12.655], [2.094, 4.55, 23.75], [5.597, 3.174, 22.282], [4.438, 0.711, 17.446], [10.481, 3.073, 18.134], [7.519, 7.262, 18.715], [0.345, 5.842, 23.374], [2.849, 6.16, 15.873], [3.844, 4.582, 21.796], [0.347, 0.586, 23.364], [8.669, 7.786, 16.047], [3.674, 8.601, 18.246], [9.772, 9.165, 13.431], [0.345, 4.584, 21.794], [5.596, 4.55, 23.75], [7.346, 4.584, 21.795], [2.152, 0.132, 19.715], [0.346, 2.061, 21.986], [9.099, 9.795, 23.729], [2.095, 6.992, 23.794], [8.686, 0.688, 19.623], [3.846, 7.306, 21.979], [0.345, 7.305, 21.978], [9.096, 8.421, 22.261], [3.587, 6.042, 18.543], [9.166, 8.653, 20.166], [2.098, 3.174, 22.281], [9.097, 1.734, 23.803], [7.346, 7.305, 21.978], [7.348, 2.06, 21.987], [5.614, 5.882, 19.847], [9.407, 5.955, 19.774], [0.256, 4.387, 19.575], [5.599, 1.735, 23.803], [2.097, 9.797, 23.729], [8.919, 3.401, 20.232], [0.575, 7.823, 16.598], [3.841, 9.831, 21.776], [5.839, 0.004, 15.325], [0.992, 8.251, 19.186], [2.916, 6.248, 11.232], [8.432, 1.57, 16.088], [0.773, 5.832, 18.213], [8.59, 3.445, 13.443], [4.499, 6.865, 15.114], [6.409, 8.659, 11.063], [3.742, 2.801, 15.657], [8.367, 10.388, 13.359], [2.571, 9.668, 13.746], [7.687, 6.648, 14.96], [4.094, 3.156, 18.198], [1.852, 4.75, 13.157], [6.742, 3.839, 13.364], [8.747, 6.795, 13.228], [5.45, 9.422, 13.905], [4.186, 3.001, 13.038], [2.065, 1.665, 17.329], [3.003, 1.482, 11.252], [10.221, 1.226, 16.393]]}, "structure_after_r2SCAN": {"cell_angstrom": [10.5, 10.5, 29.0], "elements": "Si O O O O Si O Si O O O O O O O O Si O O O O Si Si O Si Si Si Si O O O O O O O O O Si O O O Si Si O O O Si O Si Si Si Si O O Si O O O O O O O Si Si O O Si Si O Si O O O O O O O Hf O O O O O O Hf Hf Hf Hf Hf Hf Hf O O Hf Hf Hf Hf Hf Hf Hf Hf Hf Hf O O O O O Hf O O O Hf O O Hf O O O O O O O O O O O O O Hf O O Hf O O O O O Hf O O O O O O O O Ga O Te Ga Ga O Ga Ga Te O O O O Ga O O O O", "tags": "000001100110010111111111100010001000000110111110011101001001010011111110221112121112121112222121111112212212211121221112221222122211222211122112111111111111111111111", "positions_angstrom": [[9.438, 1.567, 7.333], [3.667, 6.087, 7.492], [10.252, 8.343, 5.712], [7.912, 2.169, 7.485], [0.241, 3.894, 8.614], [10.113, 7.97, 12.352], [1.644, 9.983, 15.171], [0.986, 3.529, 7.24], [6.335, 0.138, 7.247], [8.883, 3.45, 15.164], [5.066, 7.811, 11.767], [3.45, 8.221, 9.015], [4.907, 9.695, 5.355], [5.839, 1.742, 11.666], [9.073, 8.654, 8.211], [4.27, 0.458, 13.356], [1.676, 5.869, 12.002], [6.054, 10.114, 10.104], [0.592, 5.334, 10.896], [4.725, 5.383, 14.171], [6.461, 7.709, 14.175], [4.681, 6.421, 11.064], [1.114, 2.56, 17.024], [1.043, 7.247, 12.626], [10.086, 4.86, 9.711], [6.342, 1.71, 7.602], [2.511, 9.424, 8.425], [1.383, 8.343, 5.916], [1.924, 9.931, 12.201], [2.467, 2.821, 7.363], [5.47, 8.047, 7.296], [5.261, 2.635, 6.786], [7.888, 4.188, 18.34], [9.355, 0.16, 6.552], [1.267, 4.969, 6.566], [10.402, 2.577, 6.477], [9.43, 6.233, 8.952], [3.481, 10.419, 5.767], [10.253, 1.352, 8.726], [1.912, 10.317, 9.608], [5.174, 6.405, 9.519], [2.72, 5.62, 6.246], [6.352, 0.407, 16.917], [9.28, 3.531, 10.422], [6.001, 2.001, 9.145], [5.532, 5.159, 11.68], [4.344, 1.701, 12.287], [7.583, 8.795, 5.967], [6.082, 9.27, 6.432], [6.568, 1.098, 10.352], [5.358, 4.38, 13.058], [8.981, 7.704, 9.52], [2.229, 6.995, 5.482], [0.411, 1.407, 11.132], [9.071, 9.065, 6.623], [2.196, 9.582, 5.197], [4.126, 8.653, 14.442], [1.453, 8.596, 7.522], [3.56, 4.339, 5.579], [7.553, 7.638, 10.216], [3.37, 10.364, 7.407], [9.983, 8.159, 10.743], [4.518, 7.212, 8.304], [3.714, 2.834, 6.266], [8.882, 10.774, 15.11], [1.362, 3.728, 15.942], [1.823, 0.54, 11.056], [3.986, 2.351, 17.125], [7.492, 1.582, 17.291], [9.664, 1.891, 10.182], [8.218, 1.15, 10.422], [3.457, 1.497, 5.336], [0.806, 10.061, 21.867], [4.31, 2.287, 22.075], [6.716, 9.603, 17.814], [8.712, 1.839, 12.875], [9.955, 9.701, 18.005], [7.809, 0.815, 23.455], [6.244, 3.565, 20.302], [7.805, 10.06, 21.868], [5.89, 6.939, 16.586], [6.415, 0.888, 19.734], [2.585, 3.969, 20.268], [6.057, 7.222, 23.886], [7.927, 5.433, 19.842], [4.308, 0.813, 23.454], [10.435, 9.632, 15.989], [7.855, 9.794, 19.618], [2.554, 7.386, 17.704], [2.557, 8.652, 22.351], [9.558, 3.405, 22.371], [9.556, 4.779, 23.84], [2.558, 1.965, 23.891], [10.167, 7.605, 18.62], [6.058, 8.652, 22.351], [0.651, 10.349, 19.714], [2.861, 4.567, 14.977], [7.778, 2.457, 19.372], [5.799, 7.54, 18.44], [4.48, 4.66, 19.719], [4.532, 10.385, 19.557], [7.806, 6.071, 23.465], [4.307, 6.072, 23.465], [5.987, 8.892, 20.214], [9.556, 7.22, 23.886], [6.056, 10.026, 23.818], [7.007, 9.796, 12.7], [2.555, 4.779, 23.84], [6.058, 3.403, 22.372], [4.883, 0.963, 17.484], [11.032, 3.134, 18.393], [7.983, 7.457, 18.745], [0.807, 6.071, 23.464], [3.106, 6.37, 15.928], [4.305, 4.811, 21.886], [0.808, 0.815, 23.454], [8.887, 8.22, 15.646], [4.084, 8.826, 18.329], [9.934, 9.356, 13.143], [0.806, 4.813, 21.884], [6.057, 4.78, 23.839], [7.808, 4.813, 21.885], [2.609, 0.375, 19.805], [0.808, 2.29, 22.075], [9.56, 10.024, 23.819], [2.556, 7.221, 23.884], [9.146, 0.913, 19.719], [4.307, 7.535, 22.069], [0.806, 7.534, 22.067], [9.558, 8.65, 22.351], [3.965, 6.274, 18.632], [9.614, 8.877, 20.297], [2.559, 3.404, 22.371], [9.558, 1.964, 23.893], [7.807, 7.534, 22.068], [7.809, 2.289, 22.076], [6.037, 6.104, 19.87], [9.816, 6.12, 19.985], [0.712, 4.568, 19.724], [6.06, 1.964, 23.893], [2.558, 10.026, 23.819], [9.342, 3.6, 20.328], [0.748, 7.879, 16.813], [4.302, 10.06, 21.866], [6.23, 0.182, 15.364], [1.447, 8.53, 19.3], [3.095, 6.115, 11.268], [8.837, 1.848, 16.022], [1.253, 6.041, 18.469], [8.678, 3.61, 13.314], [4.789, 7.033, 15.119], [6.499, 8.739, 11.153], [4.067, 3.078, 15.704], [8.57, 10.537, 13.325], [2.754, 9.78, 13.788], [8.027, 6.879, 14.766], [4.447, 3.368, 18.263], [1.881, 4.873, 13.265], [6.806, 3.824, 13.561], [8.945, 6.95, 13.031], [5.644, 9.658, 13.981], [4.255, 3.179, 13.008], [2.49, 1.759, 17.316], [3.091, 1.576, 11.268], [10.55, 1.413, 16.562]]}, "run_times": ["melt and quench of 2 cells with the learned potential PET-MAD, 64 runs (165 atoms): 2,039 to 6,008 s each on 4 vCPUs (AMD EPYC, Intel Xeon).", "r²SCAN relaxation, 128 runs (165 atoms): 120 to 684 s each on 16 vCPUs (AMD EPYC, Intel Xeon).", "HSE06 single point, 4 runs (165 atoms): 611 to 783 s each on 16 vCPUs (AMD EPYC)."]}